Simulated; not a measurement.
{"film": "amorphous InGaZnO₄ of low density (5.53 g/cm³)", "defect": "two H in an oxygen vacancy", "method": "Plane-wave PAW DFT in VASP 6.6.1, with the potentials In_d, Ga_d_GW, Zn, O and H, at 450 eV, in a periodic amorphous cell of about 72 metal atoms, made self-consistent at the one k-point (¼, ¼, ¼). Each run begins with a rough one in PBEsol, which in a charged cell gives a BRMIX warning, as it starts from neutral atoms. Every run is a single point at a structure that r²SCAN relaxed in our DFT code, in a cell that a learned potential had quenched. A defect's structure is a minimum from a search about one site. It needn't be the lowest there, nor its charge the stable one. The cell has one defect for about 100 O, and a uniform background cancels any charge. Its O are matched to the perfect film's by the least movement, which also names any vacant site, and a distance from the defect is from the nearest of that site and its H. r²SCAN and LAK are meta-GGAs, and HSE06 is a screened hybrid. A shift is a core electron's binding energy, as XPS sees it, less its element's mean in the perfect cell. An initial-state shift has no hole, and is that of the depth of r²SCAN's 1s level, for the metals too. A shift with the hole comes from the cost in total energy of taking an electron from one atom's O 1s, In 3d, Ga 2p or Zn 2p shell and out of the cell, while the valence electrons relax, without spin, and the atoms and the other core electrons are held. That cost less the 1s level's depth is set against its mean over eight O, or two atoms of that metal, drawn at random from the perfect cell, and the difference is added to the initial-state shift. A defect's cell is aligned with the perfect one on the levels of the half of the atoms that lie furthest from the defect. The atoms described are any hydroxyl's O, the nearest metal to any H on metal and, where electrons are trapped, the nearby metal or pair of metals whose spheres gain most s electrons in r²SCAN. Beside an H, those must also match the metals that hold the electrons in our DFT code. If that leaves no O or no metal, the most changed one is added, which is that within 4 Å whose 1s level the defect moves most, up or down. In, Ga and Zn count as bonded to O within 2.65, 2.35 and 2.5 Å, and to H within 2.45, 2.2 and 2.25, and H to O within 1.3.", "film's_making": "The film is modelled by 8 cubic, periodic and stoichiometric cells of 168 atoms, with no surface and no hydrogen of their own. A learned potential cooled each from a melt, at 10 K/ps from 1,900 to 700 K, in a swollen box that it then released, which left it less dense, with wider voids. r²SCAN relaxed the cells to zero pressure, though a cube keeps a shear stress of about 1 GPa, and aged them: it put a vacancy (neutral, and +2) or a proton at each O, or a hydride beside each metal atom, relaxed, undid that and relaxed again, and kept any form that was over 0.04 eV lower with no O–O or metal–metal bond. A wider search can still find lower ones. A sputtered or ALD film isn't made so, and its structure may differ.", "known_errors": "An initial-state shift can have the wrong sign beside a defect: in our first 450 or so defects, r²SCAN's hole added 0.4 to 1.0 eV at a hydroxyl, and took 0.3 to 1.0 eV from a metal with trapped electrons, 0.2 ± 0.1 from a hydride's metal and 0.1 ± 0.2 from an O beside a vacancy. Beside a charged defect that was alone, with no free carriers, the shifts would be roughly 0.2 eV higher for each positive charge and lower for each negative one, which can be 100% of them, and that isn't added. The few drawn atoms leave the zero of the shifts with a hole unsure by about 0.04 eV, or 8% of a shift of 0.5 eV. In five defects' cells, a cutoff of 600 eV or four k-points moved r²SCAN's shifts by at most 0.01 eV, or 2% of their mean size. Between gases, such shifts were within about 5% of those of PySCF with all electrons, though each metal had only two or three gases. No larger cell was tried, and no second code has repeated a film.", "lab_check": "Against hydroxyls' measured O 1s shifts in eight crystalline hydroxides and oxyhydroxides, r²SCAN's were 14% (0.16 eV) off on average, mostly too small, which passes our bar of 25%. LAK's and HSE06's were 12% off. In amorphous InGaZnO₄, ZnGa₂O₄ and ZnAl₂O₄, seven separations of O 1s from a metal's line, less the same in that metal's own oxide, were 92% (0.23 eV) off in r²SCAN, which misses that bar, though the sources themselves scatter by 0.1 to 0.3 eV. The shifts of metal–metal bonds in GaSe and InSe had the right sign and were 33% too small, but are too few for a test. No shift at a vacancy or a hydride was checked.", "series": "XPS shifts: pairs of H in oxygen vacancies in amorphous InGaZnO₄ of low density (5.53 g/cm³)", "cell": {"name": "cell 7, site 136", "atoms_with_no_defect": "In24 Ga24 Zn24 O96", "side_Å": 13.14, "film's_density_g/cm³": 5.53}, "charge": "0", "hydrogen_is": "two H on metals", "metals_about_the_vacant_site_in_the_perfect_film": "InGaZn", "atoms_within_4_Å_of_the_defect_or_described_below,_by_their_numbers_in_this_cell,_xyz_in_Å": "the vacant site: -1.64 1.49 -0.44; H 167: 0.00 0.00 0.00; H 168: -2.29 0.62 -1.66; Zn 54: 1.22 1.07 0.14; In 4: -3.95 0.87 -1.44; In 16: -0.66 -1.54 -0.88; O 109: -0.88 1.72 -3.28; O 156: -1.43 3.98 -1.05; Zn 57: -1.28 2.64 1.83; Ga 31: -0.25 3.04 -2.17; O 162: 0.58 1.84 1.94; O 130: -2.33 -1.46 0.32; O 128: 0.37 -1.04 -2.60; O 154: -2.79 1.65 2.26; O 131: -4.18 0.13 -3.95; O 152: 1.15 2.53 -1.19; O 108: -1.06 -0.74 2.79; O 153: 3.03 0.52 0.19; Ga 41: -0.26 0.09 -3.91; Zn 62: -2.88 -0.40 1.81; O 83: -4.53 0.18 0.58; O 122: -2.06 -2.56 -2.25; O 99: -4.59 2.81 -0.76; In 5: -3.11 -1.67 -3.87; Ga 38: 0.22 0.53 3.25; O 147: 2.29 -1.89 1.44; O 101: 0.10 -3.33 -0.09; Zn 67: -3.39 4.31 -1.31; O 119: -1.62 -0.62 -4.95; O 148: -5.94 0.65 -1.92; O 102: -0.39 4.33 1.75; In 6: -4.90 2.04 1.54; Ga 32: -0.44 5.12 0.02; Ga 29: 1.78 -3.40 0.51; In 7: -3.56 -2.86 -0.47; Ga 45: 3.69 -1.21 0.18; O 88: -2.98 2.77 -4.93", "atoms": [{"line": "O 1s of atom 130", "is": "the most changed O within 4 Å", "neighbours_(and_how_many_O_each_metal_has)": "Zn at 1.92 Å (5 O), In at 2.02 Å (5 O), In at 2.06 Å (4 O)", "from_the_defect_Å": 2.77, "in_the_perfect_film": "In at 2.04 Å (4 O), In at 2.13 Å (5 O), In at 2.16 Å (6 O)", "moved_from_there_Å": 1.06, "initial-state_shift_in_r²SCAN_eV": -0.83, "of_which_the_change_from_the_perfect_film_eV": -0.76, "shift_with_the_hole_eV": {"r²SCAN": -0.9, "LAK": -0.94, "HSE06": -0.94}}, {"line": "Zn 2p of atom 54", "is": "the nearest metal to an H on metal", "neighbours": "O at 1.90, 1.98 and 2.05 Å; H at 1.63 Å; nearest metal In at 3.26 Å", "from_the_defect_Å": 1.63, "in_the_perfect_film": "O at 1.90, 1.94, 1.96 and 2.16 Å; nearest metal Zn at 2.79 Å", "moved_from_there_Å": 0.83, "initial-state_shift_in_r²SCAN_eV": 0.22, "of_which_the_change_from_the_perfect_film_eV": 0.1, "shift_with_the_hole_eV": {"r²SCAN": -0.1, "LAK": -0.15, "HSE06": -0.12}}, {"line": "In 3d of atom 4", "is": "the nearest metal to an H on metal", "neighbours": "O at 2.06, 2.14, 2.21 and 2.63 Å; H at 1.69 Å; nearest metal In at 3.17 Å", "from_the_defect_Å": 1.69, "in_the_perfect_film": "O at 2.07, 2.11, 2.13, 2.19 and 2.24 Å; nearest metal In at 3.20 Å", "moved_from_there_Å": 0.63, "initial-state_shift_in_r²SCAN_eV": 0.28, "of_which_the_change_from_the_perfect_film_eV": 0.22, "shift_with_the_hole_eV": {"r²SCAN": 0.07, "LAK": 0.07, "HSE06": 0.03}}], "other_atoms_within_4_Å": {"columns": "the atom (and its neighbours), its distance from the defect in Å, its initial-state shift in r²SCAN, and the change in that from the perfect film, in eV", "rows": ["In 16 (4 O and 1 H, was 4 O) 1.89 -0.37 -0.62", "O 109 (Ga3) 2.42 0.28 -0.12", "O 156 (Ga2Zn) 2.57 1.08 0.55", "Zn 57 (3 O, was 4 O) 2.58 1.46 1.17", "Ga 31 (4 O) 2.71 0.41 0.37", "O 162 (GaZn3) 2.73 0.69 0.12", "O 128 (InGaZn) 2.82 -0.54 -0.53", "O 154 (InZn3) 2.94 0.47 0.52", "O 131 (In3Zn, was In2Zn) 3.01 -0.37 0.21", "O 152 (InGaZn) 3.03 -0.03 0.05", "O 108 (Ga2Zn) 3.08 -0.18 -0.40", "O 153 (GaZn2) 3.08 -0.57 -0.10", "Ga 41 (4 O) 3.09 -0.31 -0.15", "Zn 62 (5 O, was 4 O) 3.19 -0.60 -0.68", "O 83 (In3Zn) 3.20 -0.53 -0.26", "O 122 (In4) 3.24 -0.19 -0.27", "O 99 (In2GaZn) 3.25 0.20 -0.08", "In 5 (5 O) 3.29 -0.39 -0.12", "Ga 38 (4 O) 3.30 -0.16 -0.07", "O 147 (Ga3, was Ga3Zn) 3.30 -0.20 -0.25", "O 101 (InGaZn) 3.33 -0.18 -0.46", "Zn 67 (4 O) 3.43 0.15 0.02", "O 119 (In2Ga) 3.59 -0.34 -0.02", "O 148 (In2Zn) 3.65 -0.52 0.08", "O 102 (GaZn3) 3.80 0.88 0.36", "In 6 (6 O) 3.85 -0.13 0.10", "Ga 32 (4 O) 3.86 0.64 0.50", "Ga 29 (4 O) 3.88 -0.15 -0.29", "In 7 (5 O, was 6 O) 3.89 -0.42 -0.13", "Ga 45 (5 O) 3.89 -0.57 -0.41", "O 88 (InGa2) 3.97 0.35 0.16"]}, "initial-state_shifts_in_r²SCAN_of_the_cell's_95_O": {"mean_change_from_the_perfect_film_of_the_19_within_4_Å_eV": -0.06, "greatest_eV": {"here": 1.08, "at_the_same_sites_in_the_perfect_film": 0.65}, "number_over_+0.8_eV": {"here": 3, "at_the_same_sites_in_the_perfect_film": 0}}, "mean_seconds_for_one_hole_on_16_vCPUs,_with_the_last_two_starting_from_r²SCAN's_orbitals": {"the start in PBEsol": 264, "r²SCAN": 464, "LAK": 537, "HSE06": 2571}, "run_times": ["r²SCAN ground state, with core levels and field gradients, in VASP, 2 runs (168 to 169 atoms): 681 to 700 s each on 16 vCPUs (Intel Xeon).", "single points with a core hole in r²SCAN, then LAK, then HSE06, in VASP, 3 runs (169 atoms): 3,481 to 4,249 s each on 16 vCPUs (AMD EPYC, Intel Xeon).", "LAK ground state, with core levels and field gradients, in VASP (169 atoms): 875 s on 16 vCPUs (AMD EPYC).", "HSE06 ground state, with core levels and field gradients, in VASP (169 atoms): 3,226 s on 16 vCPUs (AMD EPYC)."]}